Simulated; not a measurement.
{"formula": "Fr2RbYF6", "space_group": "Fm-3m", "property": "refractive index and optical absorption", "method": {"name": "r²SCAN by independent particles, moved to HSE06's gap, without excitons, local fields, phonons or spin–orbit coupling", "program": "dft", "known_error": "In our tests on 54 crystals with direct gaps over 1.2 eV, it missed the refractive index measured below the gap by 3% on average, while Abbe numbers were about a quarter too high, and absorption near the edge was often only half the measured."}, "notes": ["The onsets rest on HSE06's gap, which is too narrow in such halides, and leave out excitons, which lower a real edge and so take back part of that error. In our tests on five, that gap lay from 1.5 eV under the measured edge of absorption to 0.3 above it.", "The remaining notes are on the crystal's structure and ground state.", "Nearly all the compounds of Fr from which the hull is built are copies of like elements' compounds, so a missing competing phase is likelier than usual.", "The gap of a halide in r²SCAN is typically 25 to 35% too narrow, by our tests."], "caution": "Some of these results are doubtful; see the notes after them.", "structure": {"cell": {"a": 9.707}, "sites": [["Fr", "8c", 0.25, 0.25, 0.25], ["Rb", "4a", 0, 0, 0], ["Y", "4b", 0.5, 0.5, 0.5], ["F", "24e", 0.2767, 0, 0]], "relaxed_in": "r²SCAN", "starting_structure": "a guess, made by putting other elements into another crystal's structure, with its cell estimated from like compounds, by learned potentials and a fit to DFT's volumes"}, "values": {"refractive_index_at_long_wavelengths": 1.5, "electronic_permittivity": 2.26, "refractive_index_at_589_nm": 1.51, "abbe_number": 85, "onset_of_direct_absorption_at_1_per_μm_eV": 8.16, "onset_above_band_gap_eV": 0.09, "onset_of_direct_absorption_at_10_per_μm_eV": 9.15, "direct_absorption_at_589_nm_per_μm": 0, "efficiency_of_an_ideal_solar_cell_0.5_μm_thick_by_direct_absorption_percent": 0.0}, "ground_state": {"method": "r²SCAN", "program": "dft", "energy_above_hull_meV_per_atom": 0, "magnetic_order": "none"}, "notes_on_the_results": {"notes": ["Every transition is moved up by 1.19 eV, which makes the least direct gap 8.10 eV, as in HSE06. The band gap in HSE06 is 8.07 eV, and without phonons nothing is absorbed between the two.", "The transition across r²SCAN's least direct gap, at Γ, is allowed: its Kane energy 2|p|²/m is 3.01 eV, as a mean over polarisations. That is summed over the 6 transitions within about 0.03 eV of the lowest.", "Up to 15 eV, the mean ε₂, smoothed by 0.1 eV, has peaks of 4.3 at 10.9 eV and 5.0 at 14.3 eV.", "Spin–orbit coupling, which is left out, narrows the least direct gap by 0.11 eV, and may move the onsets by as much."]}, "run_times": {"this_property": ["HSE06 single point with band energies (10 atoms, 3×3×3 k-mesh, bands at 4 k-points): 8 s on 16 vCPUs (AMD EPYC).", "r²SCAN single point with independent-particle optics, 2 runs (10 atoms, 4×4×4 k-mesh): 7 s (1 k-point for the optics, 36 empty bands) and 2.7 min (55 empty bands, k·p interpolation between the k-points) on 4 vCPUs.", "Together these used 13 vCPU-minutes."]}}